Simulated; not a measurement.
{"formula": "CaGd2O4", "space_group": "Fd-3m", "property": "magnetic ordering temperature, exchange couplings and magnons", "method": {"name": "r²SCAN fit to collinear orders' energies, with a classical Monte Carlo", "program": "The DFT code and UppASD 6.0.2", "known_error": "Our tests had too few crystals with such spins to give its error."}, "notes": ["The couplings are from the energies of collinear orders, with the relaxed crystal held. 10 runs were made, in cells of up to 28 atoms. The k-meshes have 25 to 64 points.", "The Curie–Weiss temperature is much rougher than an ordering temperature, and can have the wrong sign where couplings compete.", "A coupling's neighbours are the number of such pairs that an atom of its first site has, on average.", "With the same couplings, quantum spins S would have mean-field and Curie–Weiss temperatures (S + 1)/S times as large as these classical ones.", "The model leaves out the spins' dipolar energy, which matters where they order at a few kelvin.", "The remaining notes are on the crystal's structure and ground state.", "The gap in r²SCAN is typically 20 to 30% too narrow, by our tests.", "r²SCAN can choose the wrong magnetic order, or give one to a crystal that really has none."], "caution": "Some of these results are doubtful; see the notes after them.", "values": {"neel_temperature_K": 0.39, "mean_field_temperature_K": 8.1, "curie_weiss_temperature_K": -24, "model_keeps_the_order": true, "magnon_bandwidth_meV": 1.2, "mean_spins_with_what_they_induce_μB": {"Gd": 7.0}, "chief_couplings": [{"pair": "Gd–Gd", "distance_Å": 3.44, "neighbours": 6, "spins": "67% opposed", "J_meV": -1.03}, {"pair": "Gd–Gd", "distance_Å": 5.96, "neighbours": 12, "spins": "67% opposed", "J_meV": 0.0}, {"pair": "Gd–Gd", "distance_Å": 6.88, "neighbours": 6, "spins": "parallel", "J_meV": 0.0}]}, "structure": {"origin_choice": 2, "cell": {"a": 9.734}, "sites": [["Ca", "8a", 0.125, 0.125, 0.125], ["Gd", "16d", 0.5, 0.5, 0.5], ["O", "32e", 0.262, 0.262, 0.262]], "relaxed_in": "r²SCAN", "starting_structure": "a calculated one from the Materials Project"}, "ground_state": {"method": "r²SCAN", "program": "dft", "energy_above_hull_meV_per_atom": 78, "magnetic_order": "antiferromagnetic"}, "notes_on_the_results": {"notes": ["They are fitted to E = −Σ J e·e over pairs of unit vectors, so a positive J favours parallel spins. There are 4 couplings, out to 6.9 Å, which take in those of longer bonds. Of the couplings, 1 is too small to tell from none, and taken as none. The fit misses the energies by 0.00 meV per spin, where those energies span 4.2 meV per spin.", "All of one atom's couplings add up to: Gd +2.10 meV. In such a sum each counts as positive where it favours this order. In the model, parallel spins lie 4.2 meV per spin above this order, with the structure held.", "In the model this order is stable against every small turn, so no spiral, canting or other order lies lower.", "Couplings that oppose this order cancel 50% of those that favour it. The Monte Carlo's figure is sensitive to errors in that share.", "The magnons are from linear spin-wave theory without anisotropy, and a softer mode lies below the long waves, so no speed is given for them."]}, "run_times": {"this_property": ["r²SCAN single point, 8 runs (spin-polarised): from 12 s (14 atoms, 4×4×4 k-mesh) to 44 s (28 atoms, 36 k-points) on 4 vCPUs (AMD EPYC), summing to 3.6 min.", "r²SCAN single point, 2 runs (28 atoms, 25 k-points, spin-polarised): 13 s each on 16 vCPUs (AMD EPYC).", "UppASD, classical Heisenberg Monte Carlo temperature scan with the model's ground state and spin waves (4 spins and 48 couplings per cell, supercells of some thousands of spins): 20 s on 16 vCPUs (AMD EPYC).", "Together these used 27 vCPU-minutes."]}}